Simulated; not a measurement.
{"formula": "LuBi3O6", "space_group": "R-3", "property": "dielectric response", "method": {"name": "r²SCAN perturbation theory, at 0 K", "program": "dft", "known_error": "In our tests of r²SCAN on salts of Pb or Bi, without spin–orbit coupling, the static permittivity was typically 17% from the measured one and up to 68% (12 crystals), and no electronic permittivity under 10 was compared with a measurement."}, "notes": ["The indices and the reflectance, at normal incidence, hold well below the gap and above the vibrations, and the polarisability is by Clausius and Mossotti's relation. A single permittivity is a mean over directions, and the single index and the reflectance follow from the mean electronic permittivity. The principal indices are listed lowest first, and the birefringence is their spread.", "Tensors have x along a and y in the plane of a and b, and a Born tensor is that of the atom at its site's listed position, with a row for each direction of the field. An element's sites are numbered in the structure's order.", "The listed frequencies are harmonic, at Γ and transverse, with each degenerate set given once. Stability away from Γ wasn't calculated.", "The remaining notes are on the crystal's structure and ground state.", "With spin–orbit coupling a gap in r²SCAN is usually too narrow, so it needn't be nearer the real one than the gap without."], "values": {"static_permittivity": 33.9, "electronic_permittivity": 5.21, "ionic_permittivity": 28.6, "refractive_index": 2.28, "principal_refractive_indices": [2.211, 2.317, 2.317], "birefringence": 0.105, "reflectance_below_the_gap": 0.153, "electronic_polarisability_Å3_per_formula_unit": 23.5, "static_permittivity_tensor": [[41.1, 0, 0], [0, 41.1, 0], [0, 0, 19.3]], "electronic_permittivity_tensor": [[5.37, 0, 0], [0, 5.37, 0], [0, 0, 4.89]], "born_charges_e": [{"site": "Lu1", "mean": 3.77, "tensor": [[3.01, 0.01, 0], [-0.01, 3.01, 0], [0, 0, 5.28]]}, {"site": "Lu2", "mean": 4.24, "tensor": [[4.53, 0.24, 0], [-0.24, 4.53, 0], [0, 0, 3.67]]}, {"site": "Bi", "mean": 4.04, "tensor": [[4.37, 0.08, 0.17], [0.23, 4.05, 1.06], [0.42, 0.24, 3.7]]}, {"site": "O1", "mean": -2.82, "tensor": [[-3.61, -0.47, -0.31], [-0.25, -3.02, 0.1], [-0.33, 0.14, -1.83]]}, {"site": "O2", "mean": -2.56, "tensor": [[-1.75, -0.29, -0.13], [-0.58, -2.55, -0.08], [-0.28, 0.46, -3.36]]}], "infrared_active_frequencies_cm-1": [43, 44, 74, 76, 108, 129, 144, 146, 172, 202, 221, 222, 261, 330, 338, 358, 405, 412, 493, 554], "permittivity_that_each_adds": [2.62, 1.38, 3.16, 0.06, 7.1, 0.52, 2.04, 0.05, 3.49, 0.62, 1.14, 0.84, 3.88, 0.57, 0.21, 0.04, 0.08, 0.02, 0.69, 0.12], "other_optical_frequencies_cm-1": [65, 75, 98, 107, 127, 136, 185, 186, 235, 264, 292, 298, 368, 373, 452, 517, 561, 628], "highest_polar_longitudinal_frequency_cm-1": 621}, "structure": {"cell": {"a": 10.336, "c": 10.951}, "sites": [["Lu", "3a", 0, 0, 0], ["Lu", "3b", 0, 0, 0.5], ["Bi", "18f", 0.0494, 0.257, 0.2058], ["O", "18f", 0.021, 0.1737, 0.869], ["O", "18f", 0.0526, 0.202, 0.3921]], "relaxed_in": "r²SCAN", "starting_structure": "a calculated one from the Materials Project"}, "ground_state": {"method": "r²SCAN", "program": "dft", "energy_above_hull_meV_per_atom": 67, "magnetic_order": "none"}, "notes_on_the_results": {"notes": ["Of the 28.6 that the ions add to the mean permittivity, 7.10 comes from the vibration at 108 cm⁻¹ (kinetic energy 36% O, 32% Lu and 32% Bi), 3.88 from that at 261 cm⁻¹ (87% O) and 3.49 from that at 172 cm⁻¹ (54% O, 31% Lu and 15% Bi). The lowest vibration that adds 0.1 or more is at 43 cm⁻¹ (67% Bi and 26% Lu), and adds 2.62. The polar vibrations' mean frequency, weighted by what each adds and taken over inverse squares, is 88 cm⁻¹.", "The lowest optical vibration's kinetic energy is 67% Bi and 26% Lu, and the highest one's 98% O.", "The structure's symmetry forbids piezoelectricity.", "The remaining notes are on the crystal's structure and ground state.", "Without spin–orbit coupling, a wide gap in r²SCAN of an oxide of Bi is typically within about 10% of the measured edge of absorption."]}, "run_times": {"this_property": ["r²SCAN DFPT Γ-point phonons, permittivity and Born charges with their ground state (20 atoms, 54 k-points, further k-points of its own for the field's response): 3.7 min on 4 vCPUs (Intel Xeon 6975P-C)."]}}